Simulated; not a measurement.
{"formula": "Ba3GeO5", "space_group": "R3m", "property": "piezoelectric response", "method": {"name": "r²SCAN, from the Berry phases and stresses of strained cells, the Born charges and the vibrations at Γ, at 0 K", "program": "dft", "known_error": "In our tests of r²SCAN on three crystals like wurtzite, d₃₃ was 2 to 20% from the measured one, and a soft crystal's coefficients, or those whose electrons' and atoms' parts largely cancel, can be much further off."}, "notes": ["The remaining notes are on the crystal's structure and ground state.", "The gap in r²SCAN is typically 20 to 30% too narrow, by our tests."], "values": {"largest_longitudinal_e_C_per_m2": null, "largest_longitudinal_d_pC_per_N": null, "largest_shear_d_pC_per_N": null, "size_of_hydrostatic_d_pC_per_N": null, "largest_longitudinal_g_mV_m_per_N": null, "largest_thickness_coupling_k2_percent": null, "largest_shear_thickness_coupling_k2_percent": null, "largest_clamped_film_e31f_C_per_m2": null, "largest_harvesting_figure_GPa": null, "e_C_per_m2": null, "d_pC_per_N": null}, "structure": {"cell": {"a": 7.97, "c": 28.651}, "sites": [["Ba", "9b", 0.1569, 0.8431, 0], ["Ba", "9b", 0.1709, 0.8291, 0.7739], ["Ba", "9b", 0.1718, 0.8282, 0.5516], ["Ge", "3a", 0, 0, 0.226], ["Ge", "3a", 0, 0, 0.443], ["Ge", "3a", 0, 0, 0.6618], ["O", "3a", 0, 0, 0.0584], ["O", "3a", 0, 0, 0.288], ["O", "3a", 0, 0, 0.5042], ["O", "3a", 0, 0, 0.6004], ["O", "3a", 0, 0, 0.8185], ["O", "3a", 0, 0, 0.9421], ["O", "9b", 0.1208, 0.8792, 0.6819], ["O", "9b", 0.2122, 0.7878, 0.0898], ["O", "9b", 0.2125, 0.7875, 0.872]], "relaxed_in": "r²SCAN", "starting_structure": "a calculated one from the Materials Project"}, "ground_state": {"method": "r²SCAN", "program": "dft", "energy_above_hull_meV_per_atom": 60, "magnetic_order": "none"}, "notes_on_the_results": {"notes": ["No reliable coefficients were found. A vibration at Γ is imaginary, at 47i cm⁻¹, so in r²SCAN the crystal would distort, unless zero-point motion or heat holds it. The response to a strain is given only at a minimum. That vibration's kinetic energy is 68% Ba and 32% O. Moving the atoms along the vibration at 47i cm⁻¹ would lower the space group to Cm, or further, depending on how its components are combined.", "The remaining notes are on the crystal's structure and ground state.", "The crystal lies 60 meV per atom above another structure of this formula, one from the Materials Project in space group P4/ncc."]}, "run_times": {"this_property": ["r²SCAN DFPT Γ-point phonons, permittivity and Born charges with their ground state (27 atoms, 25 k-points, further k-points of its own for the field's response): 72 s on 16 vCPUs (AMD EPYC)."]}}